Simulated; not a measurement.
{"material": "amorphous SiO₂/largely crystalline HfO₂ with an oxide layer of P", "family": "dipole layers between amorphous silica and largely crystalline hafnia", "design": {"dopant": "P", "codopant": null, "share": 50}, "added_cations_1e14_per_cm2": {"P": 7.26}, "method": "Learned potentials made this structure. NEP89 quenched the two films, and PET-MAD relaxed them, and then, with every mass set to 25 u, melted the middle of the stack at 5000 K, held it at 3200 K for 4.5 ps, cooled it to 1400 K in 9 ps and then to 100 K, and relaxed it. r²SCAN at 500 eV (PAW, Γ point, dipole correction) then relaxed it for up to 12 steps, towards 0.12 eV/Å. Atoms tagged 0 stayed where the potentials put them, and those tagged 2 moved as one body. The undoped stacks' and crystalline oxides' values were calculated beforehand in the DFT code, with the same PAW files. A threshold shift is the vacuum step of a blank, which is the same stack with a layer of HfO₂, less this stack's. In trials with P alone, no chain of bonds joined the silica to the hafnia in 3 of 16 cells. The shift of such a cell is that of two separate faces with the oxide between them, and not of a bonded gate stack.", "check_against_measurements": "This method missed its check: for six elements, differences between mean shifts were 0.32 V off, where 0.25 was allowed and predicting no change gives 0.44. That supports a large change's direction, and not its size. The other quantities are unchecked. No measured shift was compared for P.", "limits": "There is no silicon channel, gate metal or fixed charge, and the layer was put at the interface by hand. The potentials have no explicit long-range electrostatics. PET-MAD's energies favour large dipoles more than r²SCAN's do, so it probably exaggerates differences between layers. The slab's free faces can set its gap. The melt's height is fixed by an assumed volume for each oxide, which the added thickness mostly repeats.", "note": "This is one small glass. Its step scatters from glass to glass by 0.6 to 1.2 V, depending on the layer, so only the mean of many is a prediction. A state's shares are as the DFT code divides it among the atoms, and another division would give other shares.", "zero_of_the_shifts": "The blank only adds HfO₂ to HfO₂, which should shift nothing, yet its vacuum step lies 0.26 ± 0.05 V from that of the stack with no layer, for an unknown cause. So the zero of these shifts is unsure by about that much, and those from the blank were mostly more negative than the measured ones.", "threshold_shift_of_all_cells_V": {"mean": -0.386, "standard_error": 0.126, "cells": 123, "mean_from_the_stack_with_no_layer": -0.117}, "r2SCAN": {"vacuum_step_hafnia_less_silica_eV": -2.837, "slab_gap_eV": 3.262, "highest_filled_state_shares": {"O": 0.94, "Si": 0.01, "Hf": 0.0, "P": 0.05}, "lowest_empty_state_shares": {"O": 0.39, "Si": 0.0, "Hf": 0.6, "P": 0.01}, "threshold_shift_V": 1.197, "largest_force_left_eV_per_angstrom": 0.676, "dopants": {"P": {"effective_coordination_number": 3.87, "oxygen_bond_angstrom": 1.536, "share_of_its_oxygens_on_Si": 0.07, "share_of_its_oxygens_on_Hf": 0.71}}, "Si_O_Si_bridges": 46, "oxygens_on_one_Si": 4, "O_O_bonds": 0}, "HSE06_on_that_structure": {"vacuum_step_hafnia_less_silica_eV": -2.995, "slab_gap_eV": 4.391}, "structure_from_the_learned_potentials": {"cell_angstrom": [10.5, 10.5, 30.0], "elements": "O O Si O Si O Si O O O O Si O Si O O Si O O O O O O Si O O O O Si O O O Si Si Si O O Si O O Si O Si O O Si Si O O Si O Si Si O Si Si O O O O O O O O O O O Si O O Si Si O O Hf Hf O O O Hf Hf O O O O Hf Hf O Hf O Hf Hf O O O O O O O Hf Hf O O O O O O O O O Hf Hf O O O Hf Hf O O Hf O Hf O O O O Hf O Hf Hf O Hf Hf O O O O O Hf O Hf O O O P O P O O O O O O P O O O O O O O O O O P O P O O P P P", "tags": "0000110011101101010100000011000010000101101100111010111101000110010010101112212211121221222121112122111121111221121212222122211122211222121212211111111111111111111111111111", "positions_angstrom": [[2.664, 7.051, 7.292], [5.564, 3.476, 7.764], [6.219, 0.589, 6.794], [2.446, 10.055, 8.704], [4.821, 4.34, 11.698], [6.727, 10.25, 10.13], [6.163, 3.412, 6.263], [1.375, 8.033, 5.26], [8.418, 9.149, 11.705], [6.674, 6.41, 9.741], [0.127, 7.977, 11.803], [8.824, 4.387, 7.081], [4.729, 5.925, 11.571], [6.594, 2.425, 11.766], [7.292, 1.156, 7.906], [0.437, 5.456, 10.803], [5.41, 6.345, 5.77], [4.154, 7.271, 9.526], [6.736, 7.254, 5.46], [0.085, 9.758, 9.973], [0.376, 8.959, 7.511], [8.032, 5.595, 7.761], [9.531, 3.603, 8.322], [0.558, 3.048, 8.344], [3.46, 4.846, 8.342], [6.916, 9.828, 6.059], [1.728, 6.521, 16.575], [6.642, 2.299, 10.153], [0.179, 8.973, 5.913], [4.008, 6.889, 5.076], [3.392, 2.081, 8.364], [5.607, 4.732, 5.446], [0.682, 3.933, 11.25], [7.649, 8.38, 6.251], [3.836, 6.4, 8.219], [9.908, 4.815, 5.941], [5.872, 1.86, 5.797], [10.004, 9.451, 11.466], [5.21, 6.528, 7.368], [1.345, 7.609, 9.531], [9.306, 1.612, 11.628], [7.77, 8.082, 7.862], [5.377, 6.956, 10.542], [9.244, 7.024, 9.721], [9.162, 8.438, 5.614], [3.307, 0.58, 7.741], [7.935, 6.792, 8.82], [10.209, 0.391, 12.22], [9.88, 3.099, 11.716], [0.934, 4.253, 5.835], [4.091, 3.957, 13.07], [4.21, 3.451, 8.628], [7.438, 1.071, 9.497], [6.207, 10.091, 12.877], [1.135, 9.115, 8.921], [6.859, 9.418, 11.516], [0.987, 2.714, 5.214], [4.382, 3.617, 10.286], [1.383, 4.032, 7.365], [1.86, 5.415, 5.202], [4.829, 0.07, 7.49], [1.142, 3.14, 9.867], [8.949, 1.231, 10.068], [2.594, 0.757, 6.286], [7.766, 3.491, 6.282], [7.886, 1.721, 12.425], [0.278, 0.039, 5.406], [2.464, 6.873, 5.672], [5.921, 8.151, 11.41], [0.528, 1.597, 7.595], [0.181, 6.99, 10.489], [1.073, 1.298, 6.065], [3.971, 1.373, 19.905], [8.004, 7.247, 20.525], [7.538, 5.095, 21.003], [2.454, 8.683, 24.504], [0.984, 8.686, 23.11], [2.146, 9.702, 20.483], [8.955, 8.694, 22.903], [2.456, 1.682, 24.503], [6.706, 8.953, 20.993], [0.135, 0.456, 21.09], [7.555, 0.322, 21.052], [1.309, 10.435, 24.924], [4.033, 10.244, 17.362], [2.455, 5.18, 24.501], [10.372, 3.433, 23.388], [2.359, 3.641, 20.6], [7.709, 5.185, 24.488], [3.753, 6.932, 24.873], [5.118, 6.934, 23.398], [5.826, 1.678, 20.751], [3.752, 10.433, 24.879], [7.521, 3.092, 21.114], [5.233, 1.711, 12.319], [9.082, 4.848, 19.74], [8.955, 1.684, 22.906], [5.159, 10.228, 21.321], [0.987, 5.182, 23.105], [5.116, 10.434, 23.4], [0.755, 5.105, 20.465], [7.211, 8.894, 19.0], [0.093, 6.67, 21.316], [9.71, 8.537, 19.091], [3.701, 8.688, 22.918], [5.216, 7.425, 21.281], [1.687, 1.371, 18.882], [4.972, 3.413, 21.314], [2.252, 1.719, 13.593], [6.23, 8.685, 23.104], [5.119, 3.433, 23.397], [2.222, 1.66, 20.838], [10.41, 3.292, 21.276], [6.233, 1.682, 23.111], [6.624, 1.864, 18.916], [10.374, 6.934, 23.386], [0.623, 10.069, 19.106], [9.006, 6.937, 24.856], [6.562, 10.432, 24.922], [7.708, 8.685, 24.489], [8.958, 5.186, 22.903], [4.091, 4.76, 19.822], [1.308, 3.434, 24.924], [9.004, 10.437, 24.866], [3.705, 1.681, 22.917], [1.905, 8.985, 17.918], [8.807, 4.795, 17.786], [3.807, 10.145, 11.89], [7.71, 1.683, 24.494], [10.37, 10.437, 23.391], [3.753, 3.429, 24.873], [3.308, 8.118, 20.818], [9.038, 1.753, 20.845], [6.233, 5.185, 23.103], [6.563, 3.437, 24.919], [1.311, 6.931, 24.919], [6.065, 5.243, 19.806], [9.003, 3.435, 24.859], [2.575, 3.645, 14.178], [3.704, 5.18, 22.917], [3.536, 1.714, 17.8], [0.986, 1.685, 23.108], [6.564, 6.936, 24.917], [2.631, 6.263, 20.402], [3.419, 8.922, 17.718], [1.515, 4.082, 12.618], [9.421, 1.426, 17.469], [5.468, 1.886, 16.722], [4.111, 8.39, 18.983], [2.071, 10.057, 15.065], [3.706, 5.542, 15.402], [4.331, 0.462, 14.268], [4.01, 3.479, 18.37], [8.345, 7.849, 19.086], [9.318, 1.001, 18.972], [9.921, 5.514, 16.235], [3.748, 5.905, 17.974], [7.929, 1.314, 16.879], [9.722, 2.912, 17.436], [1.467, 4.114, 15.955], [3.737, 7.9, 16.528], [2.961, 1.898, 15.819], [10.376, 0.409, 16.95], [6.392, 3.984, 12.022], [3.358, 6.345, 16.603], [8.243, 6.772, 18.019], [4.789, 0.275, 12.761], [7.179, 3.696, 17.294], [0.65, 5.029, 18.267], [0.843, 5.24, 16.728], [2.782, 0.77, 14.693], [6.72, 2.229, 17.433]]}, "structure_after_r2SCAN": {"cell_angstrom": [10.5, 10.5, 30.0], "elements": "O O Si O Si O Si O O O O Si O Si O O Si O O O O O O Si O O O O Si O O O Si Si Si O O Si O O Si O Si O O Si Si O O Si O Si Si O Si Si O O O O O O O O O O O Si O O Si Si O O Hf Hf O O O Hf Hf O O O O Hf Hf O Hf O Hf Hf O O O O O O O Hf Hf O O O O O O O O O Hf Hf O O O Hf Hf O O Hf O Hf O O O O Hf O Hf Hf O Hf Hf O O O O O Hf O Hf O O O P O P O O O O O O P O O O O O O O O O O P O P O O P P P", "tags": "0000110011101101010100000011000010000101101100111010111101000110010010101112212211121221222121112122111121111221121212222122211122211222121212211111111111111111111111111111", "positions_angstrom": [[2.664, 7.051, 7.292], [5.564, 3.476, 7.764], [6.219, 0.589, 6.794], [2.446, 10.055, 8.704], [4.783, 4.285, 11.671], [6.865, 9.962, 9.994], [6.163, 3.412, 6.263], [1.375, 8.033, 5.26], [8.5, 9.126, 11.766], [6.661, 6.348, 9.707], [0.192, 7.988, 11.802], [8.824, 4.387, 7.081], [4.716, 5.866, 11.566], [6.521, 2.307, 11.852], [7.292, 1.156, 7.906], [0.458, 5.478, 10.787], [5.41, 6.345, 5.77], [4.167, 7.257, 9.542], [6.736, 7.254, 5.46], [0.113, 9.784, 9.988], [0.376, 8.959, 7.511], [8.032, 5.595, 7.761], [9.531, 3.603, 8.322], [0.558, 3.048, 8.344], [3.46, 4.846, 8.342], [6.916, 9.828, 6.059], [1.271, 5.508, 16.638], [6.421, 1.959, 10.275], [0.179, 8.973, 5.913], [4.008, 6.889, 5.076], [3.392, 2.081, 8.364], [5.607, 4.732, 5.446], [0.588, 3.928, 11.194], [7.649, 8.38, 6.251], [3.836, 6.4, 8.219], [9.908, 4.815, 5.941], [5.872, 1.86, 5.797], [10.069, 9.468, 11.491], [5.21, 6.528, 7.368], [1.333, 7.614, 9.506], [9.245, 1.618, 11.601], [7.77, 8.082, 7.862], [5.388, 6.888, 10.539], [9.214, 7.037, 9.754], [9.162, 8.438, 5.614], [3.307, 0.58, 7.741], [7.928, 6.789, 8.813], [10.202, 0.448, 12.206], [9.723, 3.151, 11.614], [0.934, 4.253, 5.835], [3.995, 3.852, 12.988], [4.21, 3.451, 8.628], [7.385, 0.923, 9.491], [6.275, 10.01, 12.775], [1.137, 9.127, 8.912], [6.951, 9.267, 11.459], [0.987, 2.714, 5.214], [4.373, 3.572, 10.27], [1.383, 4.032, 7.365], [1.86, 5.415, 5.202], [4.829, 0.07, 7.49], [1.123, 3.122, 9.867], [8.867, 1.221, 10.064], [2.594, 0.757, 6.286], [7.766, 3.491, 6.282], [7.869, 1.688, 12.479], [0.278, 0.039, 5.406], [2.464, 6.873, 5.672], [6.03, 7.984, 11.483], [0.528, 1.597, 7.595], [0.177, 7.014, 10.478], [1.073, 1.298, 6.065], [3.291, 0.412, 19.298], [7.06, 6.23, 20.002], [6.879, 3.966, 20.541], [1.501, 7.522, 24.041], [0.031, 7.525, 22.647], [1.305, 8.902, 20.268], [8.002, 7.533, 22.44], [1.503, 0.52, 24.04], [5.548, 7.811, 20.275], [-1.017, -0.79, 20.649], [6.584, -0.857, 20.479], [0.355, 9.273, 24.461], [3.037, 9.438, 16.911], [1.502, 4.018, 24.038], [9.419, 2.271, 22.925], [1.451, 2.562, 20.323], [6.756, 4.023, 24.025], [2.8, 5.771, 24.411], [4.165, 5.772, 22.935], [5.012, 0.607, 20.339], [2.799, 9.271, 24.416], [6.607, 2.008, 20.898], [5.232, 1.641, 12.628], [8.235, 3.582, 19.121], [8.002, 0.522, 22.443], [4.171, 9.187, 20.902], [0.034, 4.021, 22.642], [4.163, 9.272, 22.938], [-0.155, 3.912, 20.05], [6.323, 7.787, 18.373], [-1.007, 5.426, 20.847], [8.826, 7.593, 18.662], [2.748, 7.526, 22.455], [4.16, 6.286, 20.788], [0.911, 0.356, 18.491], [3.999, 2.239, 20.903], [2.342, 1.403, 12.987], [5.277, 7.523, 22.642], [4.166, 2.271, 22.934], [1.643, 0.562, 20.41], [9.402, 2.189, 20.849], [5.28, 0.52, 22.648], [6.146, 1.024, 18.653], [9.421, 5.772, 22.924], [-0.279, 9.15, 18.761], [8.052, 5.775, 24.393], [5.609, 9.27, 24.46], [6.754, 7.524, 24.026], [8.005, 4.024, 22.44], [3.225, 3.821, 19.636], [0.355, 2.272, 24.462], [8.051, 9.275, 24.403], [2.751, 0.519, 22.454], [1.185, 7.929, 17.824], [8.196, 3.794, 17.168], [4.122, 10.168, 11.379], [6.757, 0.521, 24.031], [9.417, 9.275, 22.928], [2.8, 2.268, 24.41], [2.316, 7.143, 20.405], [8.054, 0.639, 20.348], [5.28, 4.023, 22.64], [5.61, 2.276, 24.456], [0.358, 5.77, 24.456], [5.237, 4.071, 19.612], [8.05, 2.274, 24.396], [2.481, 3.197, 13.957], [2.751, 4.018, 22.454], [2.646, 0.968, 17.326], [0.033, 0.523, 22.646], [5.611, 5.774, 24.454], [1.641, 5.28, 20.019], [2.677, 8.111, 17.481], [1.383, 3.96, 12.613], [8.701, 0.454, 16.901], [4.684, 0.994, 16.649], [3.469, 7.781, 18.783], [1.64, 9.584, 14.022], [3.332, 4.668, 15.46], [4.075, -0.119, 13.944], [2.844, 2.754, 18.048], [7.508, 6.82, 18.594], [8.7, 0.271, 18.462], [9.484, 4.678, 15.82], [3.42, 5.218, 17.982], [7.137, 0.32, 16.494], [9.042, 1.89, 16.585], [1.039, 3.257, 15.615], [3.098, 7.043, 16.381], [2.439, 1.174, 15.317], [9.555, -0.701, 16.51], [6.343, 3.884, 12.003], [2.888, 5.48, 16.618], [7.564, 5.708, 17.556], [4.846, 0.12, 12.564], [6.493, 2.744, 16.829], [-0.113, 3.871, 17.872], [0.323, 4.281, 16.423], [2.496, 0.257, 14.011], [6.047, 1.308, 17.14]]}, "run_times": ["melt and quench of 2 cells with the learned potential PET-MAD, 64 runs (172 atoms): 2,562 to 6,478 s each on 4 vCPUs (AMD EPYC, Intel Xeon).", "r²SCAN relaxation, 127 runs (172 atoms): 106 to 929 s each on 16 vCPUs (AMD EPYC, Intel Xeon).", "HSE06 single point, 4 runs (172 atoms): 365 to 768 s each on 16 vCPUs (AMD EPYC, Intel Xeon)."]}